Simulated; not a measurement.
{"formula": "KMnF3", "space_group": "Pm-3m", "property": "refractive index and optical absorption", "method": {"name": "r²SCAN+U by independent particles, moved to HSE06's gap, without excitons, local fields, phonons or spin–orbit coupling", "program": "dft", "known_error": "We have no test on magnets, and in our tests on 54 other crystals with direct gaps over 1.2 eV, it missed the refractive index measured below the gap by 3% on average."}, "notes": ["In a magnet one shift for all transitions is crude, and those within an ion's own shell, which colour many such crystals, are missing.", "The onsets share the error of HSE06's gap. We have no test on such salts of divalent manganese, and in our tests on ten ionic halides without moments, to which it gave 4 to 6 eV, HSE06 was 1.1 to 2.6 eV narrower than the measured band gap.", "The remaining notes are on the crystal's structure and ground state.", "In our tests on five chlorides and bromides, the gap in r²SCAN with a U was up to 1.5 eV too narrow. We have tested no fluoride, whose gap may be several eV too narrow.", "r²SCAN+U can choose the wrong magnetic order, or give one to a crystal that really has none."], "structure": {"cell": {"a": 4.197}, "sites": [["K", "1a", 0, 0, 0], ["Mn", "1b", 0.5, 0.5, 0.5], ["F", "3c", 0, 0.5, 0.5]], "relaxed_in": "r²SCAN+U (U = 1.7 eV on Mn)", "starting_structure": "a measured one from the Crystallography Open Database"}, "values": {"refractive_index_at_long_wavelengths": 1.47, "electronic_permittivity": 2.16, "refractive_index_at_589_nm": 1.48, "abbe_number": 74, "onset_of_direct_absorption_at_1_per_μm_eV": 6.21, "onset_above_band_gap_eV": 1.1, "onset_of_direct_absorption_at_10_per_μm_eV": 7.75, "direct_absorption_at_589_nm_per_μm": 0, "efficiency_of_an_ideal_solar_cell_0.5_μm_thick_by_direct_absorption_percent": 0.0}, "measured": ["Measured: electronic permittivity 2.1 (cubic perovskite).", "Measured: refractive index 1.4543 (cubic, at 435.8 nm, 298 K).", "Measured: refractive index 1.4484 (cubic, at 546.1 nm, 298 K).", "Measured: refractive index 1.4454 (cubic, at 643.3 nm, 298 K)."], "ground_state": {"method": "r²SCAN+U", "program": "dft", "energy_above_hull_meV_per_atom": 0, "magnetic_order": "antiferromagnetic"}, "notes_on_the_results": {"notes": ["Every transition is moved up by 1.04 eV, which makes the least direct gap 5.20 eV, as in HSE06. The band gap in HSE06 is 5.10 eV, and without phonons nothing is absorbed between the two.", "The transition across r²SCAN+U's least direct gap is forbidden or nearly so: its Kane energy 2|p|²/m is under 0.01 eV. No transition at that point up to 3.0 eV higher has a mean Kane energy of 1 eV.", "Direct absorption that is under 1 per μm, but can still matter in a thick piece, begins at the least direct gap of 5.20 eV.", "Up to 12 eV, the mean ε₂, smoothed, has peaks of 0.22 at 6.9 eV, 2.3 at 7.9 eV and 2.3 at 10.4 eV."]}, "run_times": {"this_property": ["HSE06 single point (10 atoms, 4×4×4 k-mesh, spin-polarised): 9 s on 16 vCPUs (AMD EPYC).", "r²SCAN+U single point with independent-particle optics, 2 runs (10 atoms, 7×7×7 k-mesh, spin-polarised): 16 s (1 k-point for the optics, 29 empty bands) and 1.9 min (42 empty bands) on 4 vCPUs (AMD EPYC).", "Together these used 11 vCPU-minutes."]}}